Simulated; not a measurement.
{"formula": "BaTiO3", "space_group": "P4mm", "property": "relaxed structure and ground state", "method": {"name": "LAK", "program": "VASP 6.6.1", "in_general": "The crystal is relaxed with density functional theory in VASP, a plane-wave PAW code, using LAK, a meta-GGA functional, with spin. DFT starts from a learned potential's guess (PET-MAD or PET-OMat) where that lies near the starting structure, and from the starting structure too where the guess goes far. A few collinear magnetic orders are tried wherever a moment survives, and the relaxation keeps the starting symmetry unless such an order lowers it. All this is at 0 K, for perfectly ordered crystals, without zero-point energy, spin–orbit coupling, a Hubbard U or long-range dispersion forces. VASP gives the energies, forces and stresses, and our own optimiser moves the atoms and the cell, with the stress corrected for the finite cutoff."}, "structure": {"cell": {"a": 3.996, "c": 4.21}, "sites": [["Ba", "1a", 0, 0, 0], ["Ti", "1b", 0.5, 0.5, 0.4805], ["O", "1b", 0.5, 0.5, 0.0508], ["O", "2c", 0.5, 0, 0.528]], "relaxed_in": "LAK", "starting_structure": "a measured one from the Crystallography Open Database", "before_relaxation": {"space_group": "P4mm", "cell": {"a": 3.99, "c": 4.023}, "sites": [["Ba", "1a", 0, 0, 0], ["Ti", "1b", 0.5, 0.5, 0.478], ["O", "1b", 0.5, 0.5, 0.021], ["O", "2c", 0.5, 0, 0.512]]}}, "values": {"volume_Å3_per_atom": 13.44, "density_g_per_cm3": 5.76, "formation_energy_eV_per_atom": -3.405, "band_gap_eV": 2.31, "least_direct_gap_eV": 2.88, "magnetic_order": "none"}, "measured": ["Measured at 298 K: a = 3.990 Å and c = 4.023 Å (Aimi et al., Journal of the Ceramic Society of Japan, 2020; COD 1559964). The relaxed volume is 5.0% larger. In the measured cell, the relaxed fractional coordinates put every atom within 0.07 Å of its measured place."], "notes_on_the_results": {"notes": ["Relaxed BaTiO₃: space group P4mm, 5 atoms in the primitive cell, 13.44 Å³ per atom, 5.76 g/cm³", "Neighbours: Ba has 12 O (4 at 2.82, 4 at 2.83 and 4 at 2.99 Å) [BaO₁₂ cuboctahedron]. Ti has 6 O (1 at 1.81, 4 at 2.01 and 1 at 2.40 Å) [TiO₆ octahedron, uneven bonds, angles 84 to 96°]. O1 has 2 Ti at 1.81 and 2.40 Å (180° apart) and 4 Ba at 2.83 Å. O2 has 2 Ti at 2.01 Å (169° apart) and 4 Ba (2 at 2.82 and 2 at 2.99 Å). The shortest Ba–Ti distance is 3.48 Å, Ba–Ba 4.00 Å and Ti–Ti 4.00 Å.", "Formation energy: −3.405 eV per atom, from bcc Ba (space group Im-3m), ω-Ti (space group P6/mmm, ferrimagnetic in LAK, unlike the real metal; LAK puts this form 16 meV per atom lower than hcp Ti) and O₂ molecules.", "Magnetism: no moments survive from a start with parallel spins.", "Band gap (LAK): 2.31 eV, indirect, from A to Γ. The least direct gap is 2.88 eV, at Γ."]}, "run_times": {"this_calculation": ["VASP, LAK single point, 2 runs (5 atoms): 45 s (288 k-points) and 60 s (5×5×5 k-mesh, spin-polarised, light settings) on 4 vCPUs (AMD EPYC).", "The learned potential PET-OMat, finite-difference Hessian to precondition DFT's relaxation (5 atoms): 9 s on 4 vCPUs (AMD EPYC).", "VASP, LAK relaxation (5 atoms, 5×5×5 k-mesh, 4 steps): 1.8 min on 4 vCPUs (AMD EPYC).", "VASP, LAK single point with band energies (5 atoms, 128 k-points, bands at 96 k-points): 1.9 min on 4 vCPUs (AMD EPYC).", "Together these used 23 vCPU-minutes."]}}